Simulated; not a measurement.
{"formula": "Hf3ZrS8", "space_group": "R-3m", "property": "point defect", "of": {"defect": "Zr on Hf's site"}, "method": {"name": "r²SCAN+rVV10 supercell at one k-point, searched from several starting structures in PBEsol, corrected for its size, and set against HSE06's band edges", "program": "VASP 6.6.1, with our DFT code for the band edges and the permittivity, and pydefect 0.10.1 for the correction"}, "notes": ["Charges from +2 to −2 were calculated, in a supercell of 48 atoms whose images lie 10.3 Å apart. There, at one mean-value k-point, away from Γ, VASP relaxed 15 defect structures with PBEsol, and then, with r²SCAN+rVV10, the best at each charge that the defect held. A relaxation stops, often at its first step in the second functional, once it is predicted to gain under 4 meV more in the first or 8 meV in the second, and that gain is counted. One that runs out of steps may have up to 50 meV left. The size correction (after Kumagai and Oba) uses a static permittivity of 5 to 38 by axis.", "Where Zr has a partly filled d or f shell, its levels are less sure, since r²SCAN misplaces such a shell.", "An electron that might trap itself beside it wasn't sought. Only the nearest neighbours are listed, so longer bonds may be left out.", "The remaining notes are on the crystal's structure and ground state.", "The gap in r²SCAN+rVV10 is typically 20 to 30% too narrow, by our tests."], "values": {"host_band_gap_eV": 1.7, "stable_charges": [0], "transition_levels": [], "formation_energy_with_fermi_level_at_valence_band_top_eV": {"+2": 0.99, "0": 0.04}, "formation_energy_with_fermi_level_in_mid_gap_eV": 0.04, "growth_for_these_energies": {"favours_the_defect": "most", "chemical_potentials_from_elements_at_0_K_eV": {"Zr": -2.79, "Hf": -2.82}, "in_equilibrium_with": ["the phases into which the crystal would decompose, in its place", "solid HfS₂ from the Materials Project", "solid ZrS₂ from the Materials Project"]}}, "structure": {"cell": {"a": 7.289, "c": 18.011}, "sites": [["Hf", "9d", 0.5, 0, 0.5], ["Zr", "3b", 0, 0, 0.5], ["S", "6c", 0, 0, 0.2463], ["S", "18h", 0.1653, 0.8347, 0.0868]], "relaxed_in": "r²SCAN+rVV10", "starting_structure": "a calculated one from the Alexandria database"}, "ground_state": {"method": "r²SCAN+rVV10", "program": "our DFT code", "energy_above_hull_meV_per_atom": 8, "magnetic_order": "none"}, "notes_on_the_results": {"notes": ["Aligned by the mean electrostatic potential, HSE06's valence-band top lies 0.31 eV below r²SCAN+rVV10's, and its conduction-band bottom 0.18 eV above r²SCAN+rVV10's, whose gap is 1.21 eV with the supercell's settings. These values leave out spin–orbit coupling, which hardly changes the ground state's gap. Unless it is said below, a deep level stays put while those edges move, so its depth changes by that edge's shift.", "The defect is neutral at every Fermi level, with no level in the gap. No positive state was found to be stable in the gap (though the crossing (+2/0) lies only 0.47 eV inside the valence band).", "At a charge of 0, it has 6 S at 2.56 Å, where Hf had 6 S at 2.54 Å.", "These energies put the crystal 8 meV per atom above its competing phases of other formulas, which is within the functional's error, so it is taken as level with them, which narrows the chemical potentials' range or fixes them."], "on_the_method": {"known_error": "This sort of defect wasn't checked systematically, but donors' levels deeper than 0.1 eV were 0.4 eV from measured ones on average, and anion vacancies' 0.6 eV; formation energies were 0.5 eV off for Schottky and Frenkel pairs, nearly all in halides, and a like calculation of neutral oxygen vacancies was 0.8 eV off."}}, "run_times": {"this_property": ["Our DFT code, r²SCAN single point, 2 runs (12 atoms): 9 s (50 k-points) and 12 s (5×5×5 k-mesh) on 4 vCPUs (AMD EPYC).", "Our DFT code, r²SCAN single point with band energies, 2 runs (12 atoms, 50 k-points): 11 s (bands at 11 k-points) and 16 s (bands at 33 k-points) on 4 vCPUs (AMD EPYC).", "Our DFT code, HSE06 single point with band energies (12 atoms, 4×4×4 k-mesh, bands at 1 k-point): 67 s on 16 vCPUs (AMD EPYC).", "Our DFT code, r²SCAN single point with band energies (12 atoms, 4×4×4 k-mesh, bands at 4 k-points): 7 s on 4 vCPUs (AMD EPYC).", "Our DFT code, r²SCAN DFPT Γ-point phonons, permittivity and Born charges with their ground state (12 atoms, 108 k-points, 6×6×6 k-mesh for the density and further k-points of its own for the field's response): 78 s on 16 vCPUs (AMD EPYC).", "pydefect, finite-size charge corrections, 15 runs: 2 to 4 s each on 4 vCPUs (AMD EPYC), summing to 41 s.", "Its runs, timed or not, include those on the perfect crystal, and any on an element, but not those behind its hull of competing phases."]}}